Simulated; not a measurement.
{"formula": "GaSb", "space_group": "F-43m", "property": "point defect", "of": {"defect": "Sb on Ga's site"}, "method": {"name": "r²SCAN+rVV10 supercell at one k-point, searched from several starting structures in PBEsol, corrected for its size, and set against HSE06's band edges, with the energies of the states that are stable or nearly so from a larger supercell of 128 atoms", "program": "VASP 6.6.1, with our DFT code for the band edges and the permittivity, and pydefect 0.10.1 for the correction", "known_error": "This sort of defect wasn't checked systematically, but donors' levels deeper than 0.1 eV were 0.4 eV from measured ones on average, and anion vacancies' 0.6 eV; formation energies were 0.5 eV off for Schottky and Frenkel pairs, nearly all in halides, and a like calculation of neutral oxygen vacancies was 0.8 eV off; those tests had no larger supercell."}, "notes": ["Charges from +2 to −4 were calculated, in a supercell of 54 atoms whose images lie 12.9 Å apart. There, at one mean-value k-point, away from Γ, VASP relaxed 27 defect structures with PBEsol, and then, with r²SCAN+rVV10, the best at each charge that the defect held. A relaxation stops, often at its first step in the second functional, once it is predicted to gain under 4 meV more in the first or 8 meV in the second, and that gain is counted. One that runs out of steps may have up to 50 meV left. The size correction (after Kumagai and Oba) uses a static permittivity of 16.2. Across a direct gap of only 0.52 eV that permittivity may be too large, and so the correction too small.", "The remaining notes are on the crystal's structure and ground state.", "Without spin–orbit coupling, a narrow gap in r²SCAN+rVV10 of a compound of Sb, Te, Hg or Tl can be too wide as well as too narrow.", "With spin–orbit coupling a gap in r²SCAN+rVV10 is usually too narrow, so it needn't be nearer the real one than the gap without."], "caution": "Some of these results are doubtful; see the notes after them.", "structure": {"cell": {"a": 6.104}, "sites": [["Ga", "4a", 0, 0, 0], ["Sb", "4c", 0.25, 0.25, 0.25]], "relaxed_in": "r²SCAN+rVV10", "starting_structure": "a calculated one from the Materials Project"}, "values": {"host_band_gap_eV": 0.87, "stable_charges": [2, 1, 0], "transition_levels": [{"charges": "+2/+1", "above_valence_band_eV": 0.25, "below_conduction_band_eV": 0.62}, {"charges": "+1/0", "above_valence_band_eV": 0.71, "below_conduction_band_eV": 0.17}], "formation_energy_with_fermi_level_at_valence_band_top_eV": {"+2": 0.88, "+1": 1.13, "0": 1.83, "-1": 3.1, "-2": 3.96, "-3": 5.29}, "formation_energy_with_fermi_level_in_mid_gap_eV": 1.57, "growth_for_these_energies": {"favours_the_defect": "most", "chemical_potentials_from_elements_at_0_K_eV": {"Sb": 0.0, "Ga": -0.41}, "in_equilibrium_with": ["elemental Sb"]}, "opposite_growth": {"chemical_potentials_from_elements_at_0_K_eV": {"Sb": -0.41, "Ga": 0.0}, "in_equilibrium_with": ["elemental Ga"], "adds_to_formation_energy_eV": 0.83}, "unpaired_electrons": {"+2": 0, "+1": 1, "0": 0}, "capture_of_a_carrier": {"charge_before": 2, "captures": "electron", "zero_phonon_line_eV": 0.63, "relaxation_energy_eV": 0.13, "mean_phonon_energy_meV": 19, "huang_rhys_factor": 6.8, "classical_barrier_to_nonradiative_capture_eV": 0.49, "emission_peak_if_radiative_eV": 0.5, "emission_width_at_300_K_eV": 0.19}}, "ground_state": {"method": "r²SCAN+rVV10", "program": "our DFT code", "energy_above_hull_meV_per_atom": 0, "magnetic_order": "none"}, "notes_on_the_results": {"notes": ["Aligned by the mean electrostatic potential, HSE06's valence-band top lies 0.14 eV below r²SCAN+rVV10's, and its conduction-band bottom 0.23 eV above r²SCAN+rVV10's, whose gap is 0.50 eV with the supercell's settings. These values leave out spin–orbit coupling, which narrows the ground state's gap by 0.22 eV. Unless it is said below, a deep level stays put while those edges move, so its depth changes by that edge's shift.", "With r²SCAN+rVV10, VASP also relaxed the states that are stable or nearly so in a larger supercell, of 128 atoms whose images lie 17.3 Å apart, and corrected them likewise. That changed their energies by +0.01 eV at +2, +0.01 eV at +1 and +0.12 eV at 0. The results include those changes, while the structures, the relaxation that follows a capture and any other state's energy are the first cell's. Counting from the valence-band top, the first cell alone gave (+2/+1) at 0.26 eV; (+1/0) at 0.59 eV. A still larger cell might move (+1/0) by up to as much again, either way.", "No negative state was found to be stable in the gap (though the crossing (0/−2) lies only 0.19 eV inside the conduction band).", "At a charge of +2, it has 4 Sb at 2.84 Å, where Ga had 4 Sb at 2.64 Å. At a charge of +1, with one unpaired electron and 71% of the atoms' spin on four Sb, it has 4 Sb at 2.86 Å, where Ga had 4 Sb at 2.64 Å. At a charge of 0, it has 3 Sb at 2.82 Å and 3 Ga at 3.34 to 3.40 Å, where Ga had 4 Sb at 2.64 Å, and lies 1.5 Å off the site.", "At a charge of −2 it or the atoms near it can rearrange, but the best such structure that was found misses being stable by 0.38 eV where it comes nearest: it has 1 Ga at 2.78 Å and 4 Sb at 2.84 to 3.26 Å, where Ga had 4 Sb at 2.64 Å, and lies 1.2 Å off the site, and one Sb atom has moved 1.3 Å away from the defect's site.", "At a charge of +2 the defect can capture an electron from the conduction-band bottom, which frees 0.63 eV. The atoms then move, by 3.1 amu^½ Å in mass-weighted distance, and give 0.13 eV to phonons, so the emission peaks at 0.50 eV. By the forces that set off that motion, the phonons' mean energy is 19 meV, and so the Huang–Rhys factor is 6.8. That makes the band 0.11 eV wide at half its height in the cold, and 0.19 eV at 300 K. The two states' parabolas cross 0.49 eV up, which is the classical barrier to capture without light. Any error in HSE06's gap passes into these energies. Stiff modes rule the phonons' mean energy, so the Huang–Rhys factor is a lower bound. In our tests in GaN, this method's emission peaks were 0.15 to 0.9 eV too low.", "That near the valence-band top, and at so high a charge, (+2/+1) may not lie in the gap at all, given the error of the correction for the cell's size.", "These further numbers aren't settled. At a charge of +1 the search for a trapped electron found one that is bound by 0.52 eV, but only 20% of it lies on its leading atom. The distortion that traps the electron costs 0.17 eV, so that its light would peak at 0.18 eV.", "These numbers aren't settled, and are only for information. With the Fermi level at the valence-band top, the formation energy came out at 7.57 eV at a charge of −4.", "At a charge of −1, where it isn't stable, the last carriers may be the band's own, which only so small a cell holds near the defect. Only the nearest neighbours are listed, so longer bonds may be left out."]}, "run_times": {"this_property": ["Our DFT code, r²SCAN single point, 2 runs (2 atoms): 3 s (6×6×6 k-mesh) and 4 s (9×9×9 k-mesh) on 4 vCPUs (AMD EPYC).", "Our DFT code, r²SCAN single point with band energies, 3 runs (2 atoms, 7×7×7 k-mesh): from 3 s (bands at 9 k-points) to 5 s (bands at 83 k-points) on 4 vCPUs (AMD EPYC), summing to 12 s.", "Our DFT code, HSE06 single point with band energies (2 atoms, 7×7×7 k-mesh, bands at 3 k-points): 19 s on 16 vCPUs (AMD EPYC).", "Our DFT code, r²SCAN DFPT Γ-point phonons, permittivity and Born charges with their ground state (2 atoms, 9×9×9 k-mesh, 9×9×9 k-mesh for the density and further k-points of its own for the field's response): 13 s on 4 vCPUs (AMD EPYC).", "pydefect, finite-size charge corrections, 37 runs: 2 to 3 s each on 4 vCPUs (AMD EPYC), summing to 75 s.", "Its runs, timed or not, include those on the perfect crystal, and any on an element, but not those behind its hull of competing phases."]}}